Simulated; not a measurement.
{"formula": "BaAuScSe3", "space_group": "Cmcm", "property": "band gap", "method": {"name": "HSE06, without phonons or spin–orbit coupling, but for the values that name the coupling", "program": "dft", "known_error": "In our tests on 150 semiconductors to which it gave 1 to 4 eV, HSE06 missed the measured gap by 0.3 eV on average, and was up to about 1 eV too narrow in ionic ones."}, "notes": ["The change that spin–orbit coupling makes to the gap is from HSE06 made self-consistent with it.", "In our tests on 16 gaps under 4 eV, HSE06 with the coupling was 0.2 eV narrower than measured on average, and it can be 1 eV narrower in an ionic crystal.", "Coordinates of k are in the reciprocal axes of the conventional cell."], "structure": {"cell": {"a": 4.113, "b": 13.978, "c": 10.422}, "sites": [["Ba", "4c", 0, 0.247, 0.25], ["Au", "4c", 0, 0.5422, 0.25], ["Sc", "4a", 0, 0, 0], ["Se", "4c", 0, 0.925, 0.25], ["Se", "8f", 0, 0.3674, 0.5385]], "relaxed_in": "r²SCAN+rVV10", "starting_structure": "a calculated one from the Alexandria database"}, "values": {"band_gap_eV": 1.61, "gap_type": "indirect", "valence_top_at": "Γ", "conduction_bottom_at": "zone-boundary point k = (0, 1, 0)", "least_direct_gap_eV": 1.77, "least_direct_gap_at": "zone-boundary point k = (0, 1, 0)", "band_gap_with_spin_orbit_eV": 1.54, "least_direct_gap_with_spin_orbit_eV": 1.74}, "ground_state": {"method": "r²SCAN+rVV10", "program": "dft", "energy_above_hull_meV_per_atom": 65, "band_gap_eV": 1.09, "band_gap_with_spin_orbit_eV": 1.04, "magnetic_order": "none"}, "run_times": {"this_property": ["HSE06 single point with band energies (12 atoms, 81 k-points, bands at 4 k-points): 47 s on 16 vCPUs (AMD EPYC).", "HSE06 single point (12 atoms, 12 k-points): 11 s on 16 vCPUs (AMD EPYC).", "HSE06+SOC single point (12 atoms, 12 k-points): 64 s on 16 vCPUs (AMD EPYC).", "Together these used 33 vCPU-minutes."]}}